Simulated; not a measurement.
{"formula": "ScRh", "space_group": "Pm-3m", "property": "relaxed structure and ground state", "method": {"name": "r²SCAN", "program": "VASP 6.6.1", "in_general": "The crystal is relaxed with density functional theory in VASP, a plane-wave PAW code, using r²SCAN, a meta-GGA functional, with spin. DFT starts from a learned potential's guess (PET-MAD or PET-OMat) where that lies near the starting structure, and from the starting structure too where the guess goes far. A few collinear magnetic orders are tried wherever a moment survives, and the relaxation keeps the starting symmetry unless such an order lowers it. All this is at 0 K, for perfectly ordered crystals, without zero-point energy, spin–orbit coupling, a Hubbard U or long-range dispersion forces. VASP gives the energies, forces and stresses, and our own optimiser moves the atoms and the cell, with the stress corrected for the finite cutoff."}, "structure": {"cell": {"a": 3.211}, "sites": [["Sc", "1a", 0, 0, 0], ["Rh", "1b", 0.5, 0.5, 0.5]], "relaxed_in": "r²SCAN", "starting_structure": "a measured one from the Crystallography Open Database", "before_relaxation": {"space_group": "Pm-3m", "cell": {"a": 3.204}, "sites": [["Sc", "1a", 0, 0, 0], ["Rh", "1b", 0.5, 0.5, 0.5]]}}, "values": {"volume_Å3_per_atom": 16.55, "density_g_per_cm3": 7.42, "formation_energy_eV_per_atom": -1.077, "cohesive_energy_eV_per_atom": 5.8, "band_gap_eV": 0.0, "magnetic_order": "none"}, "measured": ["Measured at an unlisted temperature: a = 3.204 Å (Dwight et al., Acta Crystallographica 18, 835, 1965; COD 2310892). The relaxed volume is 0.7% larger."], "notes_on_the_results": {"notes": ["Relaxed ScRh: space group Pm-3m, 2 atoms in the primitive cell, 16.55 Å³ per atom, 7.42 g/cm³", "Neighbours: Sc has 8 Rh at 2.78 Å and 6 Sc at 3.21 Å. Rh has 8 Sc at 2.78 Å and 6 Rh at 3.21 Å.", "Formation energy: −1.077 eV per atom, from hcp Sc (space group P6_3/mmc, ferromagnetic in r²SCAN, unlike the real metal; the moments lower it by about 40 meV per atom) and fcc Rh (space group Fm-3m).", "Cohesive energy: 5.80 eV per atom, from free atoms. The elements' own are Sc 4.02, Rh 5.42. These all leave out spin–orbit coupling, which usually lowers a free atom's energy more than a bound one's, and so would probably lower the crystal's cohesive energy by up to about 0.10 eV per atom.", "Magnetism: no moments. No lower state came from starting with parallel spins.", "Band gap (r²SCAN): none, so it is a metal. Its electrons could fill whole bands, but these overlap the next by at least 1.16 eV. The density of states at the Fermi level, averaged over about 0.1 eV, is 0.27 per eV per atom."]}, "run_times": {"this_calculation": ["VASP, r²SCAN single point, 3 runs (2 atoms, light settings): from 24 s (128 k-points, spin-polarised) to 43 s (1,372 k-points, spin-polarised) on 4 vCPUs (AMD EPYC), summing to 92 s.", "The learned potential PET-OMat, finite-difference Hessian to precondition DFT's relaxation, 2 runs (2 atoms): 9 s each on 4 vCPUs (AMD EPYC).", "VASP, r²SCAN relaxation, 2 runs (2 atoms, 2 steps): 46 s (1,372 k-points) and 90 s (3,456 k-points) on 4 vCPUs (AMD EPYC).", "VASP, r²SCAN single point with band energies (2 atoms, 1,372 k-points, bands at 140 k-points): 61 s on 4 vCPUs (AMD EPYC).", "Together these used 20 vCPU-minutes."]}}